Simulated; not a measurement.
{"material": "amorphous Al₂O₃ on monolayer WSe₂", "family": "amorphous insulators on monolayer channels", "design": {"channel": "WSe2", "host": "Al", "guest": null, "share": 0.4, "nitrogen": 0}, "what": "band alignment of amorphous Al₂O₃ and monolayer WSe₂, as the mean of 11 stacks", "method": "A stack is periodic, with one perfect trigonal prismatic sheet of 12 formula units between the two faces of a film of the insulator. The film was melted and quenched alone by the learned potential PET-MAD, with every mass set to 25 u, and four hydrogens on each face, which extra anions balance (two H₂O in an oxide). Restraints kept it within 21 Å, the anions apart, and each hydrogen on an anion near its face. That potential, with D3's dispersion, laid the sheet on the film and set the stack's height. Then r²SCAN+rVV10 relaxed its atoms for up to about eight steps at Γ, and r²SCAN at one other k-point lined up the sheet and the film's middle by the potentials at their atoms. The insulator's edges are medians over 6 cells of the glass alone, which PET-MAD quenched and r²SCAN relaxed. They are from PBE0 with 1/ε∞ of exact exchange, in one snapshot of PET-MAD's zero-point and 300 K vibrations. The sheet is cut from the 2H crystal, as r²SCAN+rVV10 relaxes that. Its edges are the free sheet's in HSE06, each moved as spin–orbit coupling moves r²SCAN's. The code is our DFT code, but for the crystal, the spin–orbit shifts and the glass's ε∞, which are VASP's. VASP is version 6.6.1, in our patched build r9 for the channel, and our patched build r10 for the permittivity. Stacks and cells of the glass are tested by their structures, with limits of our own, and those that fail are left out of the means. A stack fails if its film flew apart in the melt, if its film is polarised, if it holds a molecule of N₂, or if it partly crystallised. A cell of the glass fails for either of the last two reasons, and also counts as partly crystallised if neighbouring cations' bond-order vectors q₆ overlap by over 0.5 on average. One with a bond between two anions is also run in r²SCAN on 2×2×2 k-points, and fails unless it has a gap of at least 0.5 eV there. Any that fail several tests are counted under only one. The method's own check against measurements was made without these tests. A film counts as polarised if its ions' formal charges, such as −2 for O, add up to a dipole of over 15 e Å, or if its potential varies by over 1 eV with depth. That potential is r²SCAN's at the atoms, less the bulk glass's, averaged over each of six layers 3 Å deep, and without the part that the two surfaces share in the median of this design's films. PET-MAD gives forces in two ways, as the gradient of its energy and by a quicker direct prediction, which needn't agree with it. The glass alone was quenched with the gradient. The stacks, and the glasses in the method's own check against measurements, were quenched with the direct forces. The optical permittivity is from r²SCAN in VASP.", "check_against_measurements": {"summary": "This method failed its check, against 20 barriers for holes by photoemission on MoS₂ and WS₂ of one or more layers. A change of insulator was 1.31 eV off (root mean square), where 0.5 was allowed and predicting no change gives 1.28. The values were 1.0 eV off, and the worst, one each of TiO₂ and ZnO, 2.5 eV. Three changes of channel on silica were 0.95 eV off, against 0.57. Six conduction edges by internal photoemission were from 0.4 eV too low to 1.4 eV too high. These figures are from before hydrogen was tethered to the anions in the melt. The channel's gap, which the barrier for electrons subtracts, is unchecked, as are the density, the permittivity and the bonds.", "properties": {}}, "caveats": ["A stack has a gap if r²SCAN gives it over 0.3 eV at its one k-point. The others are averaged in, and the mean is unsound if they are the majority.", "By our own rule, a cell is partly crystallised if its cations' strongest Bragg peak is over half a perfect crystal's. Glassy ones have 0.15 to 0.4 of it, and some lie between.", "The hybrid's gaps of these glasses can miss those of real films by about 2 eV either way. Silica's is 9.9 eV against a measured 8.9 (Afanas'ev and Stesmans, 2000).", "The quick quench leaves defects in some films, such as molecules of water, or silicon with under four anions."], "caution": "Some of these results are doubtful; see the notes after them.", "percent_of_stacks_with_a_gap": 100.0, "channel_gap_ev": 1.763, "values": {"electron_barrier_ev": 1.202, "hole_barrier_ev": 4.053, "insulator_gap_ev": 7.017, "density_g_cm3": 3.015, "optical_permittivity": 2.713}, "standard_errors_of_sampling": {"electron_barrier_ev": 0.114, "hole_barrier_ev": 0.138, "insulator_gap_ev": 0.082, "density_g_cm3": 0.067, "optical_permittivity": 0.039}, "standard_deviation_between_stacks_ev": 0.376, "with_the_glass_edges_from": {"r2scan": {"electron_barrier_ev": 0.407, "hole_barrier_ev": 2.153}, "hse06": {"electron_barrier_ev": 0.618, "hole_barrier_ev": 3.01}, "dielectric_dependent_pbe0_at_rest": {"electron_barrier_ev": 1.349, "hole_barrier_ev": 4.244}}, "tests_of_the_structures": {"stacks": {"calculated": 16, "passed": 11, "polarised": 5}, "cells_of_the_glass": {"calculated": 6, "passed": 6}}, "estimate_for_four_sheets": {"how": "No such stack was calculated. Four free sheets' edges are placed by the potentials at their outermost sheet's atoms, in the monolayer's line-up. They are from a 6×6 k-mesh, which can widen the gap by about 0.1 eV.", "electron_barrier_ev": 1.318, "hole_barrier_ev": 4.11, "channel_gap_ev": 1.59}, "definitions": "The barrier for holes is the channel's valence edge less the insulator's, and that for electrons is the insulator's conduction edge less the channel's. By our own rule, the glass's valence edge passes over one filled level for every 20 anions, which in oxides usually puts it 0.2 to 0.7 eV under the highest, and with nitrogen can put it further. Its conduction edge passes over up to as many empty levels that are spread over fewer than ten atoms.", "notes_on_the_results": {"caveats": ["The barriers rest on the dipoles of the film's faces, which the potential and the assumed amount of hydrogen set, and the standard errors leave that out. The potential feels no long-range field, and nothing keeps a film unpolarised. So a stack's barriers are for the film's middle, between faces whose own can differ by up to 1 eV in the stacks that count. An insulator that is grown on a sheet may meet it quite differently, and its screening of the sheet's gap isn't included."]}, "run_times": ["r²SCAN and HSE06 on the channel in our DFT code, 2 runs (3 to 12 atoms): 24 to 45 s each on 16 vCPUs (AMD EPYC, Intel Xeon).", "melt and quench of the film with PET-MAD, 16 runs (157 atoms): 1,715 to 5,771 s each on 4 vCPUs (AMD EPYC).", "relaxation of the sheet on the film with PET-MAD and D3, 16 runs (193 atoms): 597 to 921 s each on 4 vCPUs (AMD EPYC).", "r²SCAN+rVV10 relaxation of the stack in our DFT code, 16 runs (193 atoms): 70 to 779 s each on 16 vCPUs (AMD EPYC, Intel Xeon).", "melt, quench and vibrations of the glass with PET-MAD, on its energy's gradient, 6 runs (125 atoms): 4,815 to 4,886 s each on 4 vCPUs (AMD EPYC).", "r²SCAN relaxation of the glass in our DFT code, 6 runs (125 atoms): 53 to 286 s each on 16 vCPUs (AMD EPYC).", "levels of the glass in our DFT code, once with HSE06 and twice with dielectric-dependent PBE0, 6 runs (125 atoms): 140 to 307 s each on 16 vCPUs (AMD EPYC, Intel Xeon)."]}